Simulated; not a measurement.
{"formula": "Ca4IrAg", "space_group": "C2/c", "property": "plasma frequency and Fermi velocity", "method": {"name": "r²SCAN", "program": "The DFT code and BoltzTraP2 26.3.1", "known_error": "In our tests on 28 metals, its plasma frequencies missed the measured ones by 13% in the median and were mostly too high, most of all in the magnets Fe and FeSn, at 1.7 and 2.6 times the measured."}, "notes": ["BoltzTraP2 interpolated the bands from 1268 irreducible k-points. The sums over the Fermi surface are at 300 K, without spin–orbit coupling. The plasma frequency is Drude's, unscreened. All electrons are taken to have one mean free path λ, which isn't calculated. Correlations that make electrons heavier are left out."], "values": {"plasma_frequency_eV": 2.83, "rms_fermi_velocity_1e5_m_per_s": 4.07, "resistivity_times_mean_free_path_1e-16_ohm_m2": 26.5, "lowest_plasma_frequency_eV": 2.52, "highest_plasma_frequency_eV": 3.33, "resistivity_times_mean_free_path_along_best_axis_1e-16_ohm_m2": 19.4, "resistivity_times_mean_free_path_along_worst_axis_1e-16_ohm_m2": 32.8}, "structure": {"cell": {"a": 9.296, "b": 13.641, "c": 6.404, "beta": 121.15}, "sites": [["Ca", "8f", 0.1156, 0.1691, 0.086], ["Ca", "8f", 0.2125, 0.4377, 0.2898], ["Ir", "4e", 0, 0.0008, 0.25], ["Ag", "4e", 0, 0.637, 0.25]], "relaxed_in": "r²SCAN", "starting_structure": "a calculated one from the Alexandria database"}, "ground_state": {"method": "r²SCAN", "program": "dft", "energy_above_hull_meV_per_atom": 1, "magnetic_order": "none"}, "notes_on_the_results": {"notes": ["The plasma frequency is 3.33 eV at 14° from the normal to the ab plane, 2.56 along b and 2.52 at 14° from a, with a root mean square of 2.83. On their own k-mesh, these sums have 0.54 states per eV and atom at the Fermi level.", "The resistivity times λ is 19.4 × 10⁻¹⁶ Ω m² at 13° from c, 31.9 at 13° from the normal to the bc plane and 32.8 along b, with a harmonic mean of 26.5."]}, "run_times": {"this_property": ["r²SCAN single point with band energies, 8 runs (12 atoms, 150 k-points): from 13 s (bands at 74 k-points) to 35 s (bands at 634 k-points) on 16 vCPUs (AMD EPYC), summing to 3.2 min.", "BoltzTraP2, band interpolation and Boltzmann transport, 4 runs (12 atoms, 7 bands): from 2 s (74 irreducible k-points) to 7 s (1,268 irreducible k-points) on 4 vCPUs (AMD EPYC), summing to 14 s.", "Together these used 53 vCPU-minutes."]}}